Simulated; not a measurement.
{"formula": "InNbO4", "space_group": "P2/c", "property": "the elastic constants, and the bulk, shear and Young's moduli, in a hybrid", "method": {"name": "small strains in a hybrid, starting from the crystal as relaxed in HSEsol", "program": "dft", "run_in": "HSEsol", "as_run": ["The DFT code strained the relaxed crystal in HSEsol. Its stresses are corrected for a coarse k-mesh by runs of r²SCAN."], "in_general": "The crystal is strained slightly along each independent direction, in the hybrid that relaxed it and its own magnetic order. Each cell's atoms are relaxed on a coarse k-mesh, and r²SCAN's change of stress on a fine one corrects for that, except in a magnetic or correlated insulator, or where a strain nearly closes r²SCAN's gap. The moduli are Hill's means at 0 K. The DFT code relaxes the crystal and each strained cell's atoms, and gives the stresses. Our own scripts combine them and fit the constants."}, "notes": ["The DFT code strained the relaxed crystal in HSEsol. Its stresses are corrected for a coarse k-mesh by runs of r²SCAN."], "values": {"bulk_modulus_in_GPa": 196, "shear_modulus_in_GPa": 73, "Young's_modulus_in_GPa": 195}, "structure": {"cell": {"a": 4.816, "b": 5.739, "c": 5.102, "beta": 91.04}, "sites": [["In", "2e", 0, 0.1812, 0.25], ["Nb", "2f", 0.5, 0.6777, 0.25], ["O", "4g", 0.2401, 0.1192, 0.5989], ["O", "4g", 0.2856, 0.3977, 0.062]], "relaxed_in": "HSEsol", "starting_structure": "a measured one from the Crystallography Open Database"}, "notes_on_the_results": {"notes": ["Elastic constants in GPa (atoms relaxed under strains of about 1%, x along a and y in the plane of a and b): C₁₁ = 288, C₁₂ = 164, C₁₃ = 166, C₂₂ = 266, C₂₃ = 122, C₃₃ = 314, C₄₄ = 74.9, C₅₅ = 98.9, C₆₆ = 67.0, C₁₅ = 1.0, C₂₅ = −9.0, C₃₅ = 21.0, C₄₆ = −14.4.", "A polycrystal, by Hill's mean: bulk modulus 196 GPa, shear modulus 73.2 GPa, Young's modulus 195 GPa, Poisson's ratio 0.33.", "Held at HSEsol's lattice and not its own, and with its atoms relaxed, r²SCAN gives a bulk modulus of 200 GPa and a shear modulus of 70.6 GPa."]}, "run_times": {"this_calculation": ["r²SCAN relaxation in a fixed cell for the elastic constants, 9 runs (12 atoms, 150 k-points): from 9 s to 26 s (both of those: 6 steps) on 16 vCPUs, summing to 2.4 min.", "HSEsol relaxation in a fixed cell for the elastic constants, 8 runs (12 atoms, 24 k-points): from 37 s (5 steps) to 2.6 min (6 steps) on 16 vCPUs, summing to 11 min.", "r²SCAN single point for the elastic constants, 16 runs (12 atoms): from 3 s (24 k-points) to 11 s (150 k-points) on 4 vCPUs (AMD EPYC), summing to 97 s.", "Together these used 3.5 vCPU-hours."]}}